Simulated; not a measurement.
{"property": "migration barrier of a dopant or an impurity", "host": "WSe2", "host_structure": "bulk 2H", "guest": "Mg", "defect": "interstitial Mg", "charge": 2, "unpaired_electrons": 0, "choice_of_charge": "Only this charge was tried. It needn't be the stable one at a given Fermi level.", "definition": "The highest point of the lowest path that was found on which the guest can travel without end in at least one direction, counted from the defect's lowest form (a form is a relaxed local minimum), at a fixed charge and spin. As for diffusion in equilibrium, the path needn't pass through that form, though a guest that starts there has to get out of it first. The guest may take a host atom's site while that atom stays beside it (within 3.3 Å for the lowest form, unless the path has a lower one, and about 4.7 Å on the way, or 0.3 Å more in the larger cell). It leaves out the energy to form the defect, and any trapping at others.", "method": "Plane-wave PAW DFT in our DFT code, on the host's measured lattice (Schutte et al., 1987, doi:10.1016/0022-4596(87)90057-0), with the supercell fixed and all atoms free, but for one far atom in each layer, whose two coordinates along the layer were fixed to keep the layers in register. Forms were relaxed from many starts and joined by climbing-image elastic bands, in r²SCAN at 420 eV, in 72 sites with one mean-value k-point. The search then went on from its low forms and hops in 192 sites with one mean-value k-point. In all it took 65 relaxations and 29 bands in r²SCAN. r²SCAN's barrier is from single points on the deciding structures, at 520 eV with 2×2×2 k-points. HSE06's adds to each of those the change from r²SCAN to HSE06 in the 72-site cell, where both relaxed the forms and the bands. HSE06 had no search of its own. The barrier has no spin polarisation. Single points at 420 eV, with the searches' k-points, then tested the lowest form and the highest saddle against r²SCAN's triplet and, if that lay under 2.5 eV above, against a start with opposite spins. Warnings about magnetism can come from those. A charged cell has a uniform background, and no correction, which would nearly cancel in a barrier. There is no zero-point, thermal, spin–orbit or added dispersion term.", "known_errors": "Against measured barriers of interstitials, r²SCAN missed 13 in covalent semiconductors, mostly silicon, by 0.11 eV on average (at worst 0.75 too low); 5 of H, Li and He in TiO₂, SnO₂ and In₂O₃ by 0.42 eV on average (at worst 1.15 too low); and 10 loosely measured ones, most in nitrides, by 0.43 eV on average (at worst 1.15 too low). HSE06 did about as well. None was of a halogen or in HfO₂, ZrO₂ or Al₂O₃, and a measured barrier can include trapping or be along a harder direction. The search can miss a lower form or path. A second one, with other random starts and twice the effort, moved 3 of 97 barriers by over 0.1 eV. VASP, on the same structures, came within 0.02 eV of 18 r²SCAN barriers of closed-shell defects in hosts with a gap, on average, and 0.11 at worst.", "migration_barrier_eV": {"r2SCAN": 1.01, "HSE06": 0.94}, "r2SCAN_barrier_is_for_travel": "within the (0 0 1) plane", "directions": {"about": "These are r²SCAN's as relaxed, and those by extent count from form A. Directions and planes are in the conventional cell, and stand for their equivalents, which together may span more dimensions than one path does. All but the lowest had a lighter search, and so are upper bounds.", "r2SCAN_barriers_by_extent_of_travel_eV": {"within the (0 0 1) plane": 1.01}}, "path": {"about": "Structures and energies here are r²SCAN's as relaxed, before the final single points, and energies count from form A. A letter stands for all of a form's copies by symmetry, and a hop may be taken either way. Up to five of the lowest forms are listed, with those on the path. Other atoms than those named may lie well off their sites.", "forms": {"A": {"r2SCAN_energy_eV": 0.0, "is": "Mg between the sites. Nearest to the guest are 6 Se at 2.55 to 2.56 Å."}, "B": {"r2SCAN_energy_eV": 0.91, "is": "Mg between the sites. Nearest to the guest are 4 Se at 2.33 to 2.43 Å."}, "C": {"r2SCAN_energy_eV": 6.5, "is": "Mg 0.9 Å from a site of W, with a displaced W atom 2.5 Å from it. Nearest to the guest are 2 Se at 2.38 Å, 2 W at 2.47 to 2.56 Å, 2 Se at 2.62 Å and 1 W at 2.84 Å."}}, "hops": [{"hop": 1, "between": ["A", "B"], "largest_moves": "Mg by 1.9 Å", "r2SCAN_energies_along_it_eV": [0.0, 0.37, 1.01, 0.95, 0.92], "is_the_highest": true}], "a_sequence_of_hops_that_repeats": [1, 1], "at_the_highest_saddle": "Nearest to the guest are 3 Se at 2.32 to 2.38 Å and 1 Se at 2.79 Å."}, "r2SCAN_as_relaxed_by_sites_in_the_supercell_eV": {"72": 1.06, "192": 1.01, "72, for the larger cell's form and saddle": 1.06}, "structures": {"about": "The cells are the host's measured ones. The atoms are those within 4.5 Å of the guest, in Å from it, as r²SCAN relaxed them. The saddle needn't lie beside the lowest form.", "space_group": "P6_3/mmc (194)", "conventional_cell_ang": [[3.282, 0.0, 0.0], [-1.641, 2.842, 0.0], [0.0, 0.0, 12.96]], "supercell_ang": [[13.128, 0.0, 0.0], [-6.564, 11.369, 0.0], [0.0, 0.0, 25.92]], "lowest_form": ["Mg 0.00 0.00 0.00", "Se 0.00 1.93 1.67", "Se 1.67 -0.97 1.67", "Se 0.00 -1.93 -1.67", "Se -1.68 0.97 -1.67", "Se 1.68 0.97 -1.67", "Se -1.68 -0.97 1.67", "W 1.66 0.95 3.31", "W -1.66 0.95 3.31", "W 1.66 -0.96 -3.31", "W 0.00 -1.92 3.31", "W -1.66 -0.95 -3.31", "W 0.00 1.91 -3.31", "Se 3.28 1.89 1.62", "Se -3.28 -1.89 -1.62", "Se -3.29 1.89 1.62", "Se 3.29 -1.90 -1.62", "Se 0.00 3.79 -1.62", "Se 0.00 -3.80 1.62"], "highest_saddle": ["Mg 0.00 0.00 0.00", "Se 0.00 -0.70 2.22", "Se -1.79 0.46 -1.50", "Se 1.79 0.46 -1.49", "Se 0.00 -2.43 -1.36", "W 0.00 -0.53 -3.07", "Se -1.62 2.19 1.93", "Se 1.63 2.19 1.93", "Se 0.00 3.23 -1.39", "Se -3.27 -0.62 1.94", "Se 3.28 -0.62 1.94", "W -1.69 0.34 3.67", "W 1.70 0.34 3.67", "W -1.65 2.34 -3.10", "W 1.65 2.34 -3.10", "Se -1.63 -3.47 1.94", "Se 1.64 -3.47 1.94", "Se -3.30 -2.45 -1.37", "Se 3.30 -2.45 -1.37"]}, "warnings_in_any_run_including_those_set_aside": {"cutoff_below_recommended": "The cutoff of 420 eV is below the recommended 500 eV.", "neb_end_point": "The last end point has a residual force of 0.0644 eV/Å, so the barrier from this end point is underestimated.", "neb_electronic_states": "The barrier may be based on energies from two different electronic states.", "barrier_in_doubt": "The path is highest at an end point, so it has no barrier, to the accuracy of force_tolerance.", "lost_moment": "An atom or the cell lost its initial magnetic moment."}, "run_times": ["a first look at one charge, with several r²SCAN relaxations side by side, in our DFT code (73 atoms): 443 s on 16 vCPUs (AMD EPYC).", "a stretch of the search, which is many r²SCAN relaxations and elastic bands, in our DFT code, 2 runs (73 atoms): 1,144 to 6,149 s each on 16 vCPUs (AMD EPYC).", "r²SCAN single point, in our DFT code, 2 runs (73 atoms): 31 to 34 s each on 16 vCPUs (AMD EPYC).", "a stretch of the search, which is many r²SCAN relaxations and elastic bands, in our DFT code (193 atoms): 5,036 s on 32 vCPUs (AMD EPYC).", "r²SCAN single point, at the higher cutoff and on the finer mesh, in our DFT code, 2 runs (193 atoms): 698 to 811 s each on 16 vCPUs (AMD EPYC).", "relaxations in r²SCAN and then in HSE06, in our DFT code (73 atoms): 169 s on 16 vCPUs (AMD EPYC).", "elastic bands in r²SCAN and then in HSE06, with their ends' relaxations, in our DFT code (73 atoms): 550 s on 16 vCPUs (AMD EPYC).", "HSE06 single point, in our DFT code (73 atoms): 112 s on 16 vCPUs (AMD EPYC).", "r²SCAN single points that test a closed shell against spin-polarised states, in our DFT code (193 atoms): 594 s on 32 vCPUs (AMD EPYC).", "r²SCAN and HSE06 single points that test a closed shell against spin-polarised states, in our DFT code, 2 runs (73 atoms): 791 to 869 s each on 16 vCPUs (AMD EPYC)."]}